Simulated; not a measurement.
{"formula": "BaPt5", "space_group": "P6/mmm", "property": "surface energy and work function", "of": {"face": "(0 0 0 1)", "termination": "half a plane of BaPt2, with 3 Pt at 2.16 Å beneath it as cut"}, "method": {"name": "r²SCAN on a slab", "program": "dft", "known_error": "In our r²SCAN tests, work functions were 0.2 eV too low on average and up to 0.7 (37 faces of 16 crystals), and five elements' mean surface energies within 21% of measurement; compounds' are untested."}, "notes": ["The surface stress is rough: in our test on one face of a metal, it went from 0.8 to 1.9 N/m with the mesh and the thickness.", "The cut leaves half of one plane on each side, and a face that ends in a whole plane can have very different values.", "The cut breaks 33.5 Ba–Pt (3.22 to 3.53 Å) and 26.0 Pt–Pt (2.69 to 3.22 Å) bonds per nm², for the two new faces together.", "The slab is bare and stoichiometric. A learned potential (PET-OMat) chose its cut and starting positions, from which r²SCAN relaxed it. A reconstruction may have been missed, and no other thickness was tried.", "The values leave out spin–orbit coupling."], "values": {"surface_energy_J_per_m2": 1.8, "work_function_eV": 3.63, "tensile_surface_stress_averaged_over_directions_N_per_m": 2.7, "outer_atoms_move_out_from_slab_middle_A": {"Ba": -0.23, "Pt": -0.1}}, "structure": {"cell": {"a": 5.572, "c": 4.323}, "sites": [["Ba", "1a", 0, 0, 0], ["Pt", "2c", "1/3", "2/3", 0], ["Pt", "3g", 0.5, 0, 0.5]], "relaxed_in": "r²SCAN", "starting_structure": "a calculated one from the Materials Project", "slab": {"atoms": 48, "thickness_A": 17.3, "surface_cell": {"a": 5.57, "b": 9.65, "gamma": 90.0}}}, "ground_state": {"method": "r²SCAN", "program": "dft", "energy_above_hull_meV_per_atom": 0, "magnetic_order": "none"}, "notes_on_the_results": {"notes": ["Another cut of this face gives 1.83 J/m², as the mean of its two sides."]}, "run_times": {"this_property": ["The learned potential PET-OMat, first guess at the structure, which DFT may not use (6 atoms): 7 s on 4 vCPUs (Intel Xeon).", "The learned potential PET-OMat, screening and relaxations of candidate slabs, 3 runs (at most 112 atoms): from 31 s (1 face) to 3.7 min (12 faces) on 16 vCPUs, summing to 5.2 min.", "r²SCAN relaxation in a fixed cell (18 atoms, 63 k-points, cell with vacuum, 6 steps): 3.9 min on 4 vCPUs (AMD EPYC 7R43).", "r²SCAN relaxation in a fixed cell (36 atoms, 36 k-points, cell with vacuum, 5 steps): 5 s on one H100 GPU.", "r²SCAN relaxation in a fixed cell, 5 runs (cell with vacuum): from 22 s (24 atoms, 49 k-points, 4 steps) to 5.0 min (60 atoms, 24 k-points, 6 steps) on 16 vCPUs (AMD EPYC), summing to 13 min.", "r²SCAN single point, 5 runs: from 10 s (6 atoms, 1,500 k-points) to 95 s (12 atoms, 896 k-points) on 4 vCPUs, summing to 4.2 min.", "r²SCAN single point, 8 runs: from 21 s (24 atoms, 100 k-points, cell with vacuum) to 4.8 min (60 atoms, 48 k-points, cell with vacuum) on 16 vCPUs (AMD EPYC), summing to 15 min.", "Together these used 9.5 vCPU-hours and 5 s of an H100.", "These runs were for 7 cuts of its faces together."]}}